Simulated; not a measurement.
{"formula": "TiTaNbW", "space_group": "F-43m", "property": "optical response and colour of a metal", "method": {"name": "r²SCAN", "program": "dft", "known_error": "In our tests on 21 metals, its reflectance near 633 nm missed the measured one by 4 percentage points in the median, but by 19 to 28 in copper, TiN and AuAl₂, and in an earlier test by 38 in VN."}, "notes": ["The spectrum is that of independent particles, without local fields or spin–orbit coupling. The free electrons' damping isn't calculated, but taken as 0.1 eV. The transitions between bands are smeared by 0.1 eV, and their lifetimes, which would smooth peaks and dips, are left out.", "A reflectance is a flat surface's at normal incidence, and the colour is that of its mirror reflection in daylight. They and ε are means over polarisations. The film is free-standing and has that mean ε, and the sunlight is AM1.5G. The sphere is far smaller than the wavelength, and a value for a range is a mean over photon energy.", "These are the figures of the magnetic order that is given, and can change much with that order. The plasma energy and colour can be far off if the moments are false. Its magnetic order, with its orbitals, has less symmetry than the structure, and so adds to any difference between polarisations. Domains, or warmth, would average that part out.", "The lowest plasmon is taken as the first energy at which ε₁ rises through zero with an ε₂ under 2, or under 5 if that zero is sharp. The strongest peak of energy loss can lie far higher. Over 8 eV ε₁ often grazes zero, so the plasmon can be many eV wide, and another zero could have counted. Its energy hasn't been tested against measurement.", "The remaining notes are on the crystal's structure and ground state.", "r²SCAN can give a metal moments that are too large, or that the real one lacks, and can choose the wrong order."], "caution": "The crystal's structure or ground state is in some doubt; see the notes after the results.", "values": {"unscreened_plasma_energy_of_free_electrons_eV": 5.44, "lowest_plasmon_eV": 14.44, "interband_onset_eV": null, "reflectance_percent": {"450 nm": 49, "550 nm": 48, "633 nm": 49, "650 nm": 50}, "permittivity_at_633_nm": {"ε1": -0.05, "ε2": 15}, "interband_ε2": {"0.5 eV": 133, "0.75 eV": 56, "1 eV": 25, "1.25 eV": 14, "1.5 eV": 13, "2 eV": 15, "3 eV": 18, "5 eV": 18}, "plasmonic_quality_−ε1/ε2_at_633_nm": 0.0, "colour_CIELAB": {"L*": 75, "a*": 1, "b*": -1, "C*": 1}, "sunlight_absorbed_by_an_opaque_piece_percent": 35, "daylight_through_a_10_nm_film_percent": 28, "absorption_of_a_small_sphere_in_water_um2_per_um3": {"400 to 700 nm": 14, "700 to 1350 nm": 5.5}, "mean_interband_ε2_from_800_to_2500_nm": 38}, "structure": {"cell": {"a": 6.494}, "sites": [["Ti", "4a", 0, 0, 0], ["Ta", "4c", 0.25, 0.25, 0.25], ["Nb", "4d", 0.75, 0.75, 0.75], ["W", "4b", 0.5, 0.5, 0.5]], "relaxed_in": "r²SCAN", "starting_structure": "a calculated one from the Alexandria database"}, "ground_state": {"method": "r²SCAN", "program": "dft", "energy_above_hull_meV_per_atom": 51, "magnetic_order": "antiferromagnetic"}, "notes_on_the_results": {"notes": ["The mean ε₁ first rises through zero at 1.96 eV, but with an ε₂ of 15 that is too damped to count as a plasmon. The lowest zero that is sharp, or has little loss, is the plasmon at 14.44 eV.", "Up to 8 eV, the mean ε₂ of the transitions between bands has local peaks of 18 at 3.0 eV and 19 at 4.7 eV. It is already over 1 at 0.3 eV, the lowest energy that is looked at, so no onset is given. A clear window, in which it stays under 1 just above the plasmon, is looked for only where the plasmon lies under 5 eV.", "The absorption of a small sphere of it in water has no strong, clear peak between 0.5 and 5 eV, but rises to 30 μm² per μm³ by 5 eV. The sphere's plasmon needs ε₁ near −3.5 and a small ε₂.", "From 4.44 eV to 4.54 eV, ε₁ is negative for one polarisation and positive for another. But to count as hyperbolic it has to be larger in size than ε₂ in both, and no such range is 0.05 eV wide. Within that stretch it comes nearest at 4.49 eV, where ε is −0.29 + 18i at 55° from c and 0.30 + 19i at 35° from a.", "The remaining notes are on the crystal's structure and ground state.", "In its magnetic order, a distortion strains the crystal by up to 0.9%, which is averaged out in the structure that is given."]}, "run_times": {"this_property": ["r²SCAN single point with independent-particle optics (8 atoms, 1,728 k-points, 135 bands, k·p interpolation between the k-points, spin-polarised): 1.9 min on 16 vCPUs (AMD EPYC)."]}}